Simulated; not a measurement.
{"property": "core-level binding energies and their shifts (XPS)", "surface": "bare Cu(111)", "species": "MgCp2 (bis(cyclopentadienyl)magnesium), adsorbed whole. Its Mg is bonded to 4 Cu of the surface; 2 of its C are each bonded to 1 Cu of the surface. Within the adsorbate 6 Mg–C bonds opened.", "structure_from": "r²SCAN+rVV10 in our DFT code relaxed it, after a search with a learned potential. It's the lowest structure found in which the adsorbate stays whole, but the search also met a lower product of a reaction. In that functional it lies at -0.98 eV from the clean slab and the free adsorbate.", "series": ["Core levels after adsorption of the compounds MCp2 on bare Cu(111), changing the central atom M", "Core levels after adsorption of MgCp2 on the close-packed faces of bare metals, changing the metal", "Core levels after adsorption of MgCp2 on the metals, nitrides and oxides that meet in selective deposition, changing the surface"], "slab": "The slab was cut from the bulk crystal, with 4 atomic layers. The lowest 2 are held at the bulk's places. Here its cell has 64 Cu, Mg, 10 C and 10 H in all, on 0.88 nm², which makes 1.14 of the added species per nm².", "definition": "A binding energy is the energy that takes one electron out of that atom's core shell, with the other electrons relaxed and the nuclei held, as in the main line of an X-ray photoelectron spectrum (XPS). It counts from the Fermi level. For a shift from a gas, the clean face's work function is added. A shift is this line less the other, so that a positive one is a higher binding energy. Its initial-state part is the change in the depth of the shell's Kohn–Sham level without a hole, and its final-state part is the rest, which is negative where the hole is better screened. Satellites, multiplets and vibrations are left out.", "method": "Plane-wave PAW DFT in VASP 6.6.1, in r²SCAN, RPBE and PBEsol, all on that one structure, with a cutoff of 450 eV, real-space projectors, Gaussian smearing of 0.15 eV, a shifted 4×4 mesh, and the Coulomb kernel cut off across the vacuum. The PAW files are Cu, Mg_GW, C and H. Each energy is the difference of two self-consistent total energies, with and without the hole (ΔSCF). The hole is spherical and has no spin, and the rest of the core is frozen. The runs have no spin. The electron goes to the Fermi level. Our own classical correction, for a charge and its mirror image with the calculated dipole, takes out the repulsion of the hole's periodic images. Charges are Bader's, from critic2, and count the hole's own. They're only a rough guide to a shift, since a hole makes its atom's basin swell, and the border between two atoms of one element moves easily. So a species' gain of Bader electrons overstates what the hole draws from the slab, most of all where its atom is bonded to the surface. A bond here is a distance within about 0.4 Å of the sum of two covalent radii.", "scale": "The calculation gives only differences, so each functional is made to match one measured line of each element, which no shift depends on: Mg 2p3/2 at 49.5 eV from the Fermi level in magnesium (as given by the X-Ray Data Booklet); C 1s at 290.84 eV in CH4 gas (as given by Wang and Chong, 2025); Cu 2p3/2 at 932.7 eV from the Fermi level in copper (as given by the X-Ray Data Booklet).", "known_errors": "Our lab check was on faces of metals, clean and with atoms or small molecules. r²SCAN missed 19 measured shifts of the substrate's own top atoms by 0.07 eV on average, or 20% of their mean size (RPBE by 0.06 eV and PBEsol by 0.06 eV), and by 0.1 at most, and had the right sign in 15 of the 15 of 0.2 eV or more. It missed 34 binding energies by 0.20 eV on average, or 0.05% (RPBE by 0.26 eV and PBEsol by 0.27 eV), and by 0.7 at most. In a change of those from one species or surface to another it missed by 0.29 eV, or 23% of the changes' mean size. That met our own marks. It had no case like this one, with such a species on this sort of substrate, so these values' errors may be larger. The scale of Mg is set in a metallic crystal, and carries over to other materials less well. On such scales r²SCAN's binding energies of gases were off from measurements by -0.1 to +0.1 eV for Sn, -1.2 to -0.3 eV for Ti, -1.1 to -0.3 eV for Cr, +0.3 to +0.4 eV for Fe and +0.2 to +0.9 eV for Co (at most 0.3%), and no other element was tested. A distance between such a line and another element's has that error too, and shifts between like compounds should be surer. On the molecules by which we chose the PAW files, r²SCAN's shifts differed on average from those of all-electron PySCF, whose whole core relaxes, by 0.29 eV for Mg (12%; 4 molecules; 0.07 eV in the final-state part alone), 0.05 eV for C (1%; 10 molecules; 0.03 eV in the final-state part alone) and 0.09 eV for Cu (16%; 3 molecules; 0.10 eV in the final-state part alone). In tests on Al, Cu or Ru, a line moved by 0.02 eV on average and 0.07 at most with the holes twice as far apart, at the same coverage (6 holes, in PBEsol); by 0.01 eV on average and 0.02 at most with a finer k-mesh (6 holes, in PBEsol); by 0.04 eV on average and 0.14 at most with a cutoff of 600 eV and exact projectors (6 holes, in r²SCAN). At the top of a tall species the holes' distance moved one by 0.11 eV. No thicker slab of a metal was tested. No shift of a surface species from a free molecule was checked against measurements, and such a one also has the error of the face's vacuum level. The lines are for this coverage, and include the field of the species in the other cells. In three PBEsol tests outside metals, a quarter of the coverage moved a line by 0.14 to 0.37 eV, or 14 to 27% of the species' change to the vacuum level. A line also depends on its structure: bonds 0.02 Å shorter moved one molecule's Hf 4f by 0.22 eV.", "doubts_on_the_structure": ["It counts as whole, but has 6 Mg–C bonds stretched by over 18%, and so has gone part of the way to a reaction."], "substrate": {"about": "Its own lines are of a hole in a supercell of 64 atoms of the bulk crystal, at the slab's calculated lattice. The scales' crystals have lattices of their own, so even a pure metal's line can differ a little from the one that sets its scale.", "binding_energy_eV": {"Cu 2p3/2": {"r²SCAN": 932.8, "RPBE": 932.81, "PBEsol": 932.81}}, "clean_face's_work_function_eV": {"r²SCAN": 4.85, "RPBE": 4.61, "PBEsol": 4.92}, "work_function_with_the_species_in_r²SCAN_eV": 4.15}, "lines": [{"line": "Mg 2p3/2", "atom": "Mg1", "which_is": "Mg in MgCp2, bonded to 4 C, and to 4 Cu of the surface", "atoms_like_it_with_itself": 1, "bond_lengths_ang": {"C": [2.32, 2.33, 2.42, 2.45], "surface Cu": [2.59, 2.6, 3.01, 3.13]}, "height_over_the_clean_face's_outermost_heavy_atom_ang": 2.2, "binding_energy_eV": {"r²SCAN": 50.02, "RPBE": 50.01, "PBEsol": 49.89}, "shifts": [{"from": "free MgCp2's Mg bonded to 10 C", "eV": {"r²SCAN": -1.79, "RPBE": -1.9, "PBEsol": -1.69}, "initial-state_part_in_r²SCAN_eV": 1.01, "final-state_part_in_r²SCAN_eV": -2.8}], "in_r²SCAN": {"bader_charge_without_and_with_the_hole_e": [1.55, 1.34], "species'_gain_of_bader_electrons_with_the_hole": 1.15, "correction_for_the_hole's_images_already_included_eV": -0.01}}, {"line": "C 1s", "atom": "C2", "which_is": "C in MgCp2, bonded to H and 2 C, and to Cu of the surface", "atoms_like_it_with_itself": 2, "bond_lengths_ang": {"H": [1.09], "C": [1.42, 1.42], "surface Cu": [2.28]}, "height_over_the_clean_face's_outermost_heavy_atom_ang": 2.4, "binding_energy_eV": {"r²SCAN": 283.77, "RPBE": 283.79, "PBEsol": 283.83}, "shifts": [{"from": "free MgCp2's C bonded to H, 2 C and Mg", "eV": {"r²SCAN": -1.35, "RPBE": -1.5, "PBEsol": -1.33}, "initial-state_part_in_r²SCAN_eV": 1.04, "final-state_part_in_r²SCAN_eV": -2.39}], "in_r²SCAN": {"bader_charge_without_and_with_the_hole_e": [-0.19, -1.27], "species'_gain_of_bader_electrons_with_the_hole": 0.55, "correction_for_the_hole's_images_already_included_eV": -0.04}}, {"line": "C 1s", "atom": "C3", "which_is": "C in MgCp2, bonded to H, 2 C and Mg", "atoms_like_it_with_itself": 4, "bond_lengths_ang": {"H": [1.08], "C": [1.4, 1.44], "Mg": [2.32]}, "height_over_the_clean_face's_outermost_heavy_atom_ang": 3.8, "binding_energy_eV": {"r²SCAN": 284.07, "RPBE": 284.06, "PBEsol": 284.1}, "shifts": [{"from": "free MgCp2's C bonded to H, 2 C and Mg", "eV": {"r²SCAN": -1.05, "RPBE": -1.22, "PBEsol": -1.05}, "initial-state_part_in_r²SCAN_eV": 1.05, "final-state_part_in_r²SCAN_eV": -2.1}], "in_r²SCAN": {"bader_charge_without_and_with_the_hole_e": [-0.21, -1.33], "species'_gain_of_bader_electrons_with_the_hole": 0.58, "correction_for_the_hole's_images_already_included_eV": -0.07}}, {"line": "C 1s", "atom": "C4", "which_is": "C in MgCp2, bonded to H and 2 C", "atoms_like_it_with_itself": 4, "bond_lengths_ang": {"H": [1.08], "C": [1.4, 1.42]}, "height_over_the_clean_face's_outermost_heavy_atom_ang": 3.0, "binding_energy_eV": {"r²SCAN": 283.81, "RPBE": 283.79, "PBEsol": 283.84}, "shifts": [{"from": "free MgCp2's C bonded to H, 2 C and Mg", "eV": {"r²SCAN": -1.31, "RPBE": -1.49, "PBEsol": -1.32}, "initial-state_part_in_r²SCAN_eV": 1.09, "final-state_part_in_r²SCAN_eV": -2.4}], "in_r²SCAN": {"bader_charge_without_and_with_the_hole_e": [-0.09, -1.24], "species'_gain_of_bader_electrons_with_the_hole": 0.57, "range_of_the_like_atoms'_initial-state_shifts_from_this_one_eV": [0.0, 0.05], "correction_for_the_hole's_images_already_included_eV": -0.04}}, {"line": "Cu 2p3/2", "atom": "Cu5", "which_is": "surface Cu bonded to 9 Cu, and to Mg of the species", "atoms_like_it_with_itself": 4, "bond_lengths_ang": {"Cu": "2.46 to 2.53", "species Mg": [3.01]}, "height_over_the_clean_face's_outermost_heavy_atom_ang": 0.0, "binding_energy_eV": {"r²SCAN": 932.58, "RPBE": 932.59, "PBEsol": 932.57}, "shifts": [{"from": "the substrate's own line", "eV": {"r²SCAN": -0.22, "RPBE": -0.22, "PBEsol": -0.24}, "initial-state_part_in_r²SCAN_eV": -0.29, "final-state_part_in_r²SCAN_eV": 0.07}], "in_r²SCAN": {"bader_charge_without_and_with_the_hole_e": [-0.08, 0.4], "range_of_the_like_atoms'_initial-state_shifts_from_this_one_eV": [-0.05, 0.26], "correction_for_the_hole's_images_already_included_eV": 0.0}}, {"line": "Cu 2p3/2", "atom": "Cu6", "which_is": "surface Cu bonded to 9 Cu, and to C of the species", "atoms_like_it_with_itself": 2, "bond_lengths_ang": {"Cu": "2.52 to 2.62", "species C": [2.28]}, "height_over_the_clean_face's_outermost_heavy_atom_ang": 0.2, "binding_energy_eV": {"r²SCAN": 932.58, "RPBE": 932.57, "PBEsol": 932.57}, "shifts": [{"from": "the substrate's own line", "eV": {"r²SCAN": -0.22, "RPBE": -0.24, "PBEsol": -0.24}, "initial-state_part_in_r²SCAN_eV": -0.25, "final-state_part_in_r²SCAN_eV": 0.03}], "in_r²SCAN": {"bader_charge_without_and_with_the_hole_e": [0.12, 0.62], "correction_for_the_hole's_images_already_included_eV": 0.0}}], "agreement_of_the_functionals": {"shifts_whose_sign_they_agree_on": 6, "shifts_whose_sign_they_disagree_on": 0, "their_mean_span": "0.13 eV, or 13% of the shifts' mean size"}, "clean_face's_top_atoms'_binding_energies_in_r²SCAN_eV": ["Cu bonded to 9 Cu, 0.0 Å deep: 932.48", "Cu bonded to 12 Cu, 2.0 Å deep: 932.77"], "structure": {"about": "In Å, with z along the outward normal. The atoms with lines are numbered, and the rest of the species and the slab's nearest atoms follow.", "cell_ang": [[10.07, 0.0, 0.0], [-5.035, 8.721, 0.0], [0.0, 0.0, 21.0]], "atoms": ["Mg1 0.00 0.00 0.00", "C2 0.56 -3.43 0.22", "C3 0.72 -1.57 1.55", "C4 1.47 -2.52 0.84", "Cu5 1.81 -1.01 -2.18", "Cu6 0.57 -3.20 -2.05", "C -0.67 -1.87 1.37", "C -0.76 -3.01 0.57", "H -1.51 -1.39 1.87", "H 1.13 -0.84 2.24", "H 2.54 -2.59 0.82", "H 0.82 -4.43 -0.09", "H -1.67 -3.54 0.32", "C 0.73 1.97 1.25", "C 0.77 3.13 0.47", "C -0.57 3.54 0.20", "C -1.43 2.62 0.84", "C -0.64 1.66 1.50", "H 1.60 1.49 1.70", "H 1.67 3.68 0.20", "H -0.85 4.55 -0.09", "H -2.51 2.68 0.88", "H -1.01 0.92 2.20", "Cu -0.70 3.32 -2.05", "Cu -3.21 -5.40 -2.19", "Cu 0.59 1.13 -2.27", "Cu 3.09 1.14 -2.20", "Cu 3.08 -0.31 -4.23", "Cu 1.80 -2.50 -4.21", "Cu -0.71 -1.01 -2.28", "Cu 0.58 -0.32 -4.29", "Cu 3.09 -3.19 -2.25", "Cu 4.34 -1.03 -2.21", "Cu -1.96 -3.21 -2.21", "Cu 1.82 -5.42 -2.25", "Cu -0.71 -5.41 -2.24", "Cu -0.67 -2.50 -4.22", "Cu 0.57 -4.65 -4.22", "Cu 5.61 -3.18 -2.24", "Cu -1.95 1.13 -2.17", "Cu 1.83 1.87 -4.25", "Cu 4.35 -2.49 -4.25"]}, "run_times": ["the ground state of a slab in VASP, in PBEsol and then RPBE and then r²SCAN (85 atoms): 2,341 s on 16 vCPUs (AMD EPYC).", "a core hole of a slab in VASP, in PBEsol and then RPBE and then r²SCAN, 6 runs (85 atoms): 1,301 to 2,611 s each on 16 vCPUs (AMD EPYC, Intel Xeon)."]}